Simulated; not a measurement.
{"series": "CH2CC* → CH2* + C2*, on the clean faces of conductors", "what_changes": "the face", "about": "These values are gathered from the members' own records, and the series may have further members that aren't given here. A pair of members is compared in the methods that have both. The methods disagree on it if two put it in opposite orders, each by more than any stated margin, and it's otherwise too close to tell if one is within that margin. Signs are counted likewise. A percentage is null where the mean size is within the margin. Agreement between methods doesn't show that they're right.", "quantities": [{"quantity": "the reaction's energy, in eV", "methods_and_checks": ["Plane-wave PAW DFT. rev-vdW-DF2 made the structures and vibrations, from starts that learned potentials proposed, and r²SCAN+rVV10, optB88-vdW and RPBE are single points on those structures. optB88-vdW is close kin to rev-vdW-DF2, so their agreement shows little, and RPBE has no dispersion, so it binds large fragments too weakly. A star marks what is adsorbed. Each fragment is alone in its cell on a clean face, where a film that grows is crowded and rough. Energies are electronic, with no zero-point energy unless they say so. Against 9 binding energies of H, O and small molecules on Ru, Rh and Ir, derived from measurements, the mean absolute error was 0.33 eV (29% of the mean size) in rev-vdW-DF2, 0.49 (43%) in r²SCAN+rVV10, 0.33 (29%) in optB88-vdW and 0.29 (25%) in RPBE. In rev-vdW-DF2, all of them were too strong. RPBE's error is mostly that of NH₃ and two alkanes, which it binds too weakly or not at all. In rev-vdW-DF2, 7 differences between them of over 0.2 eV (0.61 on average) were 25% off, and 100% had the right sign. So rev-vdW-DF2 missed our pass mark (0.2 eV and 25%, with differences under 50% off and 85% right in sign). Trends between faces are barely tested. No measured case had a halogen, a precursor or a large ligand, or was on Mo or a compound."], "members": [{"member": "C49-TiSi₂(021)", "rev-vdW-DF2": 0.29, "r²SCAN+rVV10": 0.26, "optB88-vdW": 0.32, "RPBE": 0.26}, {"member": "Cu(111)", "rev-vdW-DF2": 1.42, "r²SCAN+rVV10": 1.23, "optB88-vdW": 1.45, "RPBE": 1.53}, {"member": "MnP-type RhSi(011)", "rev-vdW-DF2": 0.74, "r²SCAN+rVV10": 0.66, "optB88-vdW": 0.65, "RPBE": 0.67}, {"member": "Mo(111)", "rev-vdW-DF2": -0.05, "r²SCAN+rVV10": -0.1, "optB88-vdW": -0.04, "RPBE": -0.02}, {"member": "NiAl(100)", "rev-vdW-DF2": 0.1, "r²SCAN+rVV10": 0.18, "optB88-vdW": -0.01, "RPBE": 0.11}, {"member": "Ni₂Al₃(10-11)", "rev-vdW-DF2": 0.25, "r²SCAN+rVV10": 0.35, "optB88-vdW": 0.14, "RPBE": 0.21}, {"member": "Ti₅Si₃(0001)", "note": "CH2CC* has no spin in r²SCAN+rVV10, which would make the slab a stronger magnet. Its energy includes rev-vdW-DF2's change with spin less the clean slab's, of 0.00 eV. CH2CC* had the program's warning on its electronic state: unconfirmed state. CH2* has no spin in r²SCAN+rVV10, which would make the slab a stronger magnet. Its energy includes rev-vdW-DF2's change with spin less the clean slab's, of -0.01 eV. CH2* had the program's warning on its electronic state: unconfirmed state. C2* has no spin in r²SCAN+rVV10, which would make the slab a stronger magnet. Its energy includes rev-vdW-DF2's change with spin less the clean slab's, of -0.02 eV. C2* had the program's warning on its electronic state: unconfirmed state. C2* has an atom of C sunk below the slab's outer ones, and lies 0.93 eV in rev-vdW-DF2 under its lowest pose without that. Sites under a face weren't sought, so another face's or fragment's may have been missed.", "rev-vdW-DF2": -1.75, "r²SCAN+rVV10": -1.81, "optB88-vdW": -1.64, "RPBE": -1.16}, {"member": "hexagonal MoSi₂(10-11)", "rev-vdW-DF2": 0.14, "r²SCAN+rVV10": 0.01, "optB88-vdW": 0.16, "RPBE": 0.23}, {"member": "ε-TaN(10-11)", "rev-vdW-DF2": 0.0, "r²SCAN+rVV10": -0.1, "optB88-vdW": 0.0, "RPBE": 0.12}], "agreement": {"margin": 0.05, "all methods but RPBE": {"on_each_member's_sign": {"agree": 5, "disagree": 0, "too_close_to_tell": 4}, "on_each_pair's_order": {"agree": 30, "disagree": 2, "too_close_to_tell": 4}}, "all methods": {"on_each_member's_sign": {"agree": 5, "disagree": 1, "too_close_to_tell": 3}, "on_each_pair's_order": {"agree": 29, "disagree": 2, "too_close_to_tell": 5}}, "r²SCAN+rVV10 against rev-vdW-DF2": {"on_each_member's_sign": {"agree": 6, "disagree": 0, "too_close_to_tell": 3}, "on_each_pair's_order": {"agree": 33, "disagree": 0, "too_close_to_tell": 3}, "mean_difference": -0.0511, "mean_absolute_difference_as_percent_of_the_mean_size": 17.3, "mean_absolute_difference_in_changes_between_members_as_percent_of_their_mean_size": 12.4}, "optB88-vdW against rev-vdW-DF2": {"on_each_member's_sign": {"agree": 6, "disagree": 0, "too_close_to_tell": 3}, "on_each_pair's_order": {"agree": 30, "disagree": 0, "too_close_to_tell": 6}, "mean_difference": -0.0122, "mean_absolute_difference_as_percent_of_the_mean_size": 10.8, "mean_absolute_difference_in_changes_between_members_as_percent_of_their_mean_size": 9.9}, "RPBE against rev-vdW-DF2": {"on_each_member's_sign": {"agree": 7, "disagree": 0, "too_close_to_tell": 2}, "on_each_pair's_order": {"agree": 30, "disagree": 0, "too_close_to_tell": 6}, "mean_difference": 0.09, "mean_absolute_difference_as_percent_of_the_mean_size": 23.0, "mean_absolute_difference_in_changes_between_members_as_percent_of_their_mean_size": 22.1}}}, {"quantity": "the barrier, as the rise from the reactants to the highest of them, the top and the products, in eV", "methods_and_checks": ["Plane-wave PAW DFT. rev-vdW-DF2 made the structures and vibrations, from starts that learned potentials proposed, and r²SCAN+rVV10, optB88-vdW and RPBE are single points on those structures. optB88-vdW is close kin to rev-vdW-DF2, so their agreement shows little, and RPBE has no dispersion, so it binds large fragments too weakly. A star marks what is adsorbed. Each fragment is alone in its cell on a clean face, where a film that grows is crowded and rough. Energies are electronic, with no zero-point energy unless they say so. Against 15 barriers of small molecules on Ru, Rh, Ir and NiAl, derived from measurements (three are those of functionals that match molecular beams, one of them RPBE), the mean absolute error was 0.41 eV (46% of the mean size) in rev-vdW-DF2, 0.50 (55%) in r²SCAN+rVV10, 0.35 (39%) in optB88-vdW and 0.16 (18%) in RPBE. On average rev-vdW-DF2 put the 7 from the gas 0.56 eV (77%) too low, the 5 splittings on the surface 0.29 eV (31%) too low and the 3 recombinations 0.28 eV (22%) too high. In rev-vdW-DF2, 29 differences between them of over 0.2 eV (0.87 on average) were 58% off, and 86% had the right sign. So rev-vdW-DF2 missed our pass mark (0.2 eV and 25%, with differences under 50% off and 85% right in sign). RPBE met it. Trends between faces are barely tested. No measured case had a halogen, a precursor or a large ligand, or was on Mo or a silicide."], "members": [{"member": "C49-TiSi₂(021)", "rev-vdW-DF2": 1.14, "r²SCAN+rVV10": 1.27, "optB88-vdW": 1.18, "RPBE": 1.33}, {"member": "Cu(111)", "rev-vdW-DF2": 2.03, "r²SCAN+rVV10": 1.99, "optB88-vdW": 2.05, "RPBE": 2.12}, {"member": "MnP-type RhSi(011)", "rev-vdW-DF2": 1.26, "r²SCAN+rVV10": 1.39, "optB88-vdW": 1.17, "RPBE": 1.26}, {"member": "Mo(111)", "rev-vdW-DF2": 0.85, "r²SCAN+rVV10": 0.81, "optB88-vdW": 0.91, "RPBE": 0.96}, {"member": "NiAl(100)", "rev-vdW-DF2": 1.7, "r²SCAN+rVV10": 1.8, "optB88-vdW": 1.64, "RPBE": 1.64}, {"member": "Ni₂Al₃(10-11)", "rev-vdW-DF2": 1.26, "r²SCAN+rVV10": 1.3, "optB88-vdW": 1.22, "RPBE": 1.27}, {"member": "Ti₅Si₃(0001)", "note": "CH2CC* has no spin in r²SCAN+rVV10, which would make the slab a stronger magnet. Its energy includes rev-vdW-DF2's change with spin less the clean slab's, of 0.00 eV. CH2CC* had the program's warning on its electronic state: unconfirmed state. CH2* has no spin in r²SCAN+rVV10, which would make the slab a stronger magnet. Its energy includes rev-vdW-DF2's change with spin less the clean slab's, of -0.01 eV. CH2* had the program's warning on its electronic state: unconfirmed state. C2* has no spin in r²SCAN+rVV10, which would make the slab a stronger magnet. Its energy includes rev-vdW-DF2's change with spin less the clean slab's, of -0.02 eV. C2* had the program's warning on its electronic state: unconfirmed state. C2* has an atom of C sunk below the slab's outer ones, and lies 0.93 eV in rev-vdW-DF2 under its lowest pose without that. Sites under a face weren't sought, so another face's or fragment's may have been missed. The top has no spin in r²SCAN+rVV10, which would make the slab a stronger magnet. Its energy includes rev-vdW-DF2's change with spin less the clean slab's, of -0.01 eV. The top had the program's warning on its electronic state: unconfirmed state.", "rev-vdW-DF2": 1.02, "r²SCAN+rVV10": 1.04, "optB88-vdW": 1.0, "RPBE": 1.09}, {"member": "hexagonal MoSi₂(10-11)", "note": "The top moves an atom of the slab by 0.86 Å, so it doesn't simply lie on the face as that was cut. ", "rev-vdW-DF2": 0.96, "r²SCAN+rVV10": 0.96, "optB88-vdW": 0.97, "RPBE": 1.15}, {"member": "ε-TaN(10-11)", "rev-vdW-DF2": 1.44, "r²SCAN+rVV10": 1.41, "optB88-vdW": 1.4, "RPBE": 1.47}], "agreement": {"margin": 0.05, "all methods but RPBE": {"on_each_member's_sign": {"agree": 9, "disagree": 0}, "on_each_pair's_order": {"agree": 31, "disagree": 0, "too_close_to_tell": 5}}, "all methods": {"on_each_member's_sign": {"agree": 9, "disagree": 0}, "on_each_pair's_order": {"agree": 31, "disagree": 3, "too_close_to_tell": 2}}, "r²SCAN+rVV10 against rev-vdW-DF2": {"on_each_member's_sign": {"agree": 9, "disagree": 0}, "on_each_pair's_order": {"agree": 33, "disagree": 0, "too_close_to_tell": 3}, "mean_difference": 0.0344, "mean_absolute_difference_as_percent_of_the_mean_size": 4.5, "mean_absolute_difference_in_changes_between_members_as_percent_of_their_mean_size": 18.9}, "optB88-vdW against rev-vdW-DF2": {"on_each_member's_sign": {"agree": 9, "disagree": 0}, "on_each_pair's_order": {"agree": 32, "disagree": 0, "too_close_to_tell": 4}, "mean_difference": -0.0133, "mean_absolute_difference_as_percent_of_the_mean_size": 3.3, "mean_absolute_difference_in_changes_between_members_as_percent_of_their_mean_size": 13.5}, "RPBE against rev-vdW-DF2": {"on_each_member's_sign": {"agree": 9, "disagree": 0}, "on_each_pair's_order": {"agree": 32, "disagree": 3, "too_close_to_tell": 1}, "mean_difference": 0.07, "mean_absolute_difference_as_percent_of_the_mean_size": 6.4, "mean_absolute_difference_in_changes_between_members_as_percent_of_their_mean_size": 23.2}}}]}